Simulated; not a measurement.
{"formula": "V2Co2Ir2ZnAl", "space_group": "P-4m2", "property": "altermagnetism and spin splitting", "method": {"name": "r²SCAN", "program": "The DFT code and BoltzTraP2 26.3.1", "known_error": "Its classing of a given order agreed with a second analysis for all 137 antiferromagnets in our tests, and r²SCAN overstated the largest splitting by 40% in the one metal that we set against photoemission (Yang et al., arXiv:2405.12575)."}, "notes": ["In the calculated order, spins are opposed in all of the Co–Co pairs at 4.15 Å and in none at 4.17 Å. The real crystal's pattern can be another.", "The remaining notes are on the crystal's structure and ground state.", "r²SCAN can give a metal moments that are too large, or that the real one lacks, and can choose the wrong order."], "structure": {"cell": {"a": 4.174, "c": 5.912}, "sites": [["V", "1a", 0, 0, 0], ["V", "1c", 0.5, 0.5, 0.5], ["Co", "2g", 0, 0.5, 0.2462], ["Ir", "2g", 0, 0.5, 0.7434], ["Zn", "1b", 0.5, 0.5, 0], ["Al", "1d", 0, 0, 0.5]], "relaxed_in": "r²SCAN", "starting_structure": "a calculated one from the Open Quantum Materials Database"}, "values": {"is_altermagnet": true, "largest_spin_moment_within_a_sphere_μB": 1.63, "wave_type": "d", "mean_splitting_in_the_top_1_eV_of_filled_states_eV": 0.049, "mean_splitting_in_the_bottom_1_eV_of_empty_states_eV": 0.039, "largest_splitting_in_those_filled_states_eV": 0.268, "largest_spin_polarisation_of_a_current_percent": 7, "is_clearly_below_other_sorts_of_order": false, "best_other_order_less_best_altermagnet_meV_per_magnetic_atom": 0.6}, "ground_state": {"method": "r²SCAN", "program": "dft", "energy_above_hull_meV_per_atom": 0, "magnetic_order": "antiferromagnetic"}, "notes_on_the_results": {"notes": ["It is an altermagnet, of d-wave type. No translation or inversion takes one spin's atoms to the other's, but a fourfold rotoinversion does. So the two spins' bands are split, with a sign that changes across two surfaces through Γ. Of the orders that were searched, the best that isn't an altermagnet lies within 4 meV per Co of it, which is too close to rank. That compares the best order of each sort on the structure and k-points of the search's rougher runs, and so leaves out what each gains by relaxing. The two oppose about the same shares of the near pairs of spins, so a list of orders by those shares may show them as one. An order that alternates from cell to cell is no altermagnet. For each of the 5 distinct ways to double the cell, the one that is most like this order was also run, with no atom moved from this order's own relaxed structure. The lowest of those, which alternates across the (110) planes, lies within 4 meV per Co of it, which is too close to rank. The energy that is given for the best other order counts the lowest of the doubled cells too.", "The splittings leave out spin–orbit coupling, and are between each band and the same band of the other spin at its k-point. A mean splitting is over a mesh of 1,009 k-points that is skewed to keep off the planes where symmetry allows no splitting. The largest splitting found in the top 1 eV of the filled states is 0.27 eV, between −0.18 and +0.09 eV from the Fermi level, at a point near k = (0.5, 0.21, 0.03). Bands are paired in order of energy, which understates a splitting where they cross. By BoltzTraP2, at 300 K and with one relaxation time for both spins, a current is polarised by up to 7%, one way along [0 1 0] and the other way along [1 0 0]. Here k is in the reciprocal axes of the conventional cell."]}, "run_times": {"this_property": ["r²SCAN single point with band energies (8 atoms, 864 k-points, bands at 504 k-points, spin-polarised): 48 s on 16 vCPUs (AMD EPYC).", "BoltzTraP2, band interpolation and Boltzmann transport for one spin (8 atoms, 5 bands, 324 irreducible k-points): 2 s on 16 vCPUs (AMD EPYC).", "r²SCAN single point (8 atoms, 512 k-points, spin-polarised): 46 s on 4 vCPUs (AMD EPYC).", "r²SCAN single point, 5 runs (16 atoms, 256 k-points, spin-polarised): 19 to 56 s each on 16 vCPUs (AMD EPYC), summing to 3.0 min.", "Together these used 65 vCPU-minutes."]}}